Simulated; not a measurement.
{"formula": "Rb3Ho(BO3)2", "space_group": "P-3m1", "property": "effective masses", "method": {"name": "r²SCAN without spin–orbit coupling or phonons, as the bare bands' conductivity masses, averaged over each edge's carriers at 300 K", "program": "Our DFT code and BoltzTraP2 26.3.1", "known_error": "We have no test with 4f electrons in the core, and in our tests against HSE06 with spin–orbit coupling, r²SCAN's mean masses were 8% off for the electrons of 12 semiconductors and 13% off for the holes of nine, which were mostly too light."}, "notes": ["A carrier's mass is the harmonic mean over directions.", "The distance to the next band is the least at one k-point, among the states within 0.1 eV of the edge.", "Real 4f levels, which are left out, can lie within the gap, and then take the place of a band edge.", "Values are capped at 50 mₑ. A heavier mass is only rough, and the interpolation's noise can make it far too light.", "The remaining notes are on the crystal's structure and ground state.", "Ho is calculated as trivalent, with its 4f electrons held in the core, so their moment and levels are left out. Its PAW file is pslibrary's, regenerated with an added f projector that was set by agreement with VASP.", "The gap in r²SCAN is usually too narrow, but the 4f levels that are left out, above all Pr's and Tb's, can really lie inside a wide gap, and make the real one narrower still."], "structure": {"cell": {"a": 5.592, "c": 7.06}, "sites": [["Rb", "1a", 0, 0, 0], ["Rb", "2d", "1/3", "2/3", 0.2446], ["Ho", "1b", 0, 0, 0.5], ["B", "2d", "1/3", "2/3", 0.6872], ["O", "6i", 0.19, 0.81, 0.6874]], "relaxed_in": "r²SCAN", "starting_structure": "a calculated one from the Alexandria database"}, "values": {"electron_mass_mₑ": 0.55, "electron_masses_by_direction_mₑ": {"in the ab plane": 0.66, "along c": 0.42}, "electron_density_of_states_mass_mₑ": 0.56, "effective_density_of_conduction_states_at_300_K_per_cm3": 1.1e+19, "conduction_bottom_at": "Γ", "distance_to_the_next_conduction_band_eV": 2.1, "hole_mass_mₑ": 2.2, "hole_masses_by_direction_mₑ": {"in the ab plane": 1.5, "along c": "over 50"}, "hole_density_of_states_mass_mₑ": 3.9, "effective_density_of_valence_states_at_300_K_per_cm3": 1.9e+20, "valence_top_at": "Γ", "distance_to_the_next_valence_band_eV": 0.23}, "ground_state": {"method": "r²SCAN", "program": "our DFT code", "energy_above_hull_meV_per_atom": 0, "magnetic_order_without_4f_moments": "none"}, "notes_on_the_results": {"notes": ["Holes, whose edge lies at Γ: 1.48 mₑ in the ab plane and 490 along c, with a harmonic mean of 2.22. Their density-of-states mass, with all bands and valleys, is 3.91 mₑ. At the edge's own wavevector, the next band lies 0.24 eV lower. Among the states within 0.1 eV of the edge, that vertical distance falls to about 0.23 eV."]}, "run_times": {"this_property": ["Our DFT code, r²SCAN single point with band energies, 3 runs (12 atoms, 4×4×4 k-mesh): from 8 s (bands at 3 k-points) to 11 s (bands at 38 k-points) on 4 vCPUs (Intel Xeon), summing to 27 s.", "Our DFT code, r²SCAN single point with band energies, 4 runs (12 atoms, 4×4×4 k-mesh): from 3 s (bands at 113 k-points) to 12 s (bands at 320 k-points) on 16 vCPUs, summing to 31 s.", "BoltzTraP2, band interpolation and Boltzmann transport (12 atoms, 3 bands, 225 irreducible k-points): 7 s on 4 vCPUs (AMD EPYC).", "Together these used 11 vCPU-minutes."]}}